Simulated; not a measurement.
{"formula": "KTaS5", "space_group": "P2_1/c", "property": "point defect", "of": {"defect": "Br on S's site", "site": ["S", "4e", 0.4453, 0.083, 0.0538]}, "method": {"name": "HSE06 supercell at one k-point, with the atoms held where r²SCAN left them after a search in PBEsol, and corrected for its size", "program": "VASP 6.6.1, with our DFT code for the band gap and the permittivities, and pydefect 0.10.1 for the correction"}, "notes": ["VASP then ran HSE06 on three of the defect's structures and on the perfect cell, with the atoms held. Those are the states that were stable in r²SCAN or might become so, and the hybrid hasn't tested any other charge. The valence-band top is the perfect cell's highest level, moved by r²SCAN's step from its k-point to the true top, and the gap of 2.4 eV is HSE06's by our DFT code. These values leave out spin–orbit coupling, which hardly changes the ground state's gap.", "Only the nearest neighbours are listed, so longer bonds may be left out.", "The remaining notes are on the crystal's structure and ground state.", "The gap in r²SCAN is typically 20 to 30% too narrow, by our tests."], "caution": "Some of these results are doubtful; see the notes after them.", "structure": {"cell": {"a": 15.388, "b": 6.466, "c": 15.615, "beta": 120.47}, "sites": [["K", "4e", 0.1493, 0.1392, 0.0852], ["K", "4e", 0.3496, 0.6371, 0.9323], ["Ta", "4e", 0.0362, 0.0659, 0.7444], ["Ta", "4e", 0.4649, 0.5815, 0.7084], ["S", "4e", 0.0402, 0.6508, 0.3775], ["S", "4e", 0.0572, 0.5966, 0.1094], ["S", "4e", 0.1112, 0.7308, 0.7378], ["S", "4e", 0.1237, 0.1622, 0.3751], ["S", "4e", 0.2046, 0.2167, 0.8128], ["S", "4e", 0.297, 0.7385, 0.6056], ["S", "4e", 0.3754, 0.6464, 0.2496], ["S", "4e", 0.3885, 0.2471, 0.6263], ["S", "4e", 0.4453, 0.083, 0.0538], ["S", "4e", 0.4594, 0.1342, 0.3372]], "relaxed_in": "r²SCAN", "starting_structure": "a measured one from the Crystallography Open Database"}, "values": {"host_band_gap_eV": 2.42, "stable_charges": [1, 0, -1], "transition_levels": [{"charges": "+1/0", "above_valence_band_eV": 1.42, "below_conduction_band_eV": 1.0}, {"charges": "0/-1", "above_valence_band_eV": 1.53, "below_conduction_band_eV": 0.89}]}, "ground_state": {"method": "r²SCAN", "program": "our DFT code", "energy_above_hull_meV_per_atom": 0, "magnetic_order": "none"}, "notes_on_the_results": {"notes": ["Charges from +1 to −1 were calculated, in a supercell of 112 atoms whose images lie 12.9 Å apart. There, at one mean-value k-point, away from Γ, VASP relaxed 13 defect structures with PBEsol, and then, with r²SCAN, the best at each charge that the defect held. A relaxation stops, often at its first step in the second functional, once it is predicted to gain under 4 meV more in the first or 8 meV in the second, and that gain is counted. One that runs out of steps may have up to 50 meV left. The size correction (after Kumagai and Oba) uses a static permittivity taken as 6.7 to 13.0 by axis. In our DFT code's perturbation theory with r²SCAN a polar vibration is too near zero in frequency to fix the permittivity, and that vibration is taken as real and very soft. Of three sites it is on the one that is lowest at a charge of +1, by 0.29 and 1.15 eV in PBEsol. Its other charges were started only there, and on another site its levels may differ. Of the ten sites that S has, only three were calculated.", "As the Fermi level rises through the gap, the defect's charge goes from +1 to 0, then −1. (+1/0) lies 1.42 eV above the valence-band top and 1.00 eV below the conduction-band bottom. (0/−1) lies 1.53 eV above the valence-band top and 0.89 eV below the conduction-band bottom.", "Counting from the valence-band top, the study from r²SCAN's energies, in the same gap, has (+1/0) at 1.29 eV; (0/−1) at 1.52 eV.", "At a charge of +1, it has 1 Ta at 2.74 Å, 3 S at 3.05 to 3.15 Å and 1 K at 3.29 Å, where S had 3 S at 2.06 to 3.11 Å, 1 Ta at 2.51 Å and 1 K at 3.35 Å, and lies 0.3 Å off the site, and one S atom has moved 1.0 Å away from the defect's site. At a charge of 0, with one unpaired electron and 80% of the atoms' spin on two S, it has 1 Ta at 2.77 Å, 4 S at 2.93 to 3.31 Å and 1 K at 3.28 Å, where S had 4 S at 2.06 to 3.31 Å, 1 Ta at 2.51 Å and 1 K at 3.35 Å, and lies 0.4 Å off the site. At a charge of −1, it has 1 Ta at 2.83 Å, 4 S at 2.90 to 3.22 Å and 2 K at 3.26 to 3.32 Å, where S had 3 S at 2.06 to 3.31 Å, 1 Ta at 2.51 Å and 1 K at 3.35 Å, and lies 0.5 Å off the site.", "The charge 0 is stable by only 0.06 eV, which is within this method's error, so it may not be stable at all. HSE06 often makes so wide a gap too narrow, by a few tenths of an eV or, in the widest, by over 2 eV, so levels may lie further from one edge or both than is given, and one just inside the true gap may be missed."], "on_the_method": {"known_error": "Twenty donors' levels were 0.13 eV from measured ones on average, but the eight deeper than 0.1 eV were 0.3 off and the worst 1.2."}}, "run_times": {"this_property": ["Our DFT code, r²SCAN single point (56 atoms, 12 k-points): 2.0 min on 16 vCPUs (Intel Xeon).", "Our DFT code, HSE06 single point with band energies (56 atoms, 9 k-points, bands at 3 k-points): 20 min on 32 vCPUs (Intel Xeon).", "Our DFT code, r²SCAN single point with band energies (56 atoms, 20 k-points, bands at 4 k-points): 38 s on 16 vCPUs (Intel Xeon).", "Our DFT code, r²SCAN DFPT Γ-point phonons, permittivity and Born charges with their ground state (56 atoms, 15 k-points, further k-points of its own for the field's response): 9.4 min on 16 vCPUs (Intel Xeon).", "pydefect, finite-size charge corrections, 14 runs: 2 to 4 s each on 4 vCPUs (AMD EPYC), summing to 40 s.", "Its runs, timed or not, include those on the perfect crystal, and the semilocal search for the defect's structures."]}}